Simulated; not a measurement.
{"formula": "Zr5Ga", "space_group": "P-62m", "property": "relaxed structure and formation energy", "method": {"name": "r²SCAN", "program": "dft", "known_error": "On alloys and other crystals with few anions or none in our tests, it missed measured formation enthalpies by 0.05 eV per atom and volumes by 1.5% on average. Its competing phases and elements may have used any of our builds. Put on one zero, their energies agreed within 0.13 meV per atom in nine of ten, but about one magnetic run in fifty ended in another state."}, "notes": ["A learned potential took the relaxation's first steps, and DFT finished it. No distortion of lower symmetry was looked for, except any that an order of spins or orbitals brings, so the crystal may be unstable against one.", "The hull is built from a list of measured and predicted phases of these elements, in the same method. Most of those were relaxed by a learned potential and then loosely by DFT, which in a few left the potential's cell as it was.", "In our tests the cohesive energies of 22 transition metals missed by 0.4 eV per atom on average, and a compound carries its elements' errors in proportion.", "The states at the Fermi level are averaged over about 0.1 eV.", "A label such as Zr1 counts that element's sites, in the structure's order.", "The formation energy is relative to ω-Zr (lower in r²SCAN than its usual form) and α-Ga."], "structure": {"cell": {"a": 5.476, "c": 5.056}, "sites": [["Zr", "2c", "1/3", "2/3", 0], ["Zr", "3g", 0.3154, 0, 0.5], ["Ga", "1a", 0, 0, 0]], "relaxed_in": "r²SCAN", "before_relaxation": {"source": "a calculated one from the Open Quantum Materials Database", "space_group": "P-62m", "cell": {"a": 5.458, "c": 5.096}, "sites": [["Zr", "2c", "1/3", "2/3", 0], ["Zr", "3g", 0.3176, 0, 0.5], ["Ga", "1a", 0, 0, 0]]}}, "values": {"formation_energy_eV_per_atom": -0.147, "energy_above_hull_meV_per_atom": 117, "cohesive_energy_eV_per_atom": 5.36, "band_gap_eV": 0.0, "states_at_fermi_level_per_eV_per_atom": 0.76, "unenhanced_sommerfeld_coefficient_mJ_per_K2_per_mol_of_atoms": 1.79, "density_g_per_cm3": 6.65, "volume_Å3_per_atom": 21.89, "magnetic_order": "none", "dimensions_of_bonding": 3, "is_polar": false, "nearest_neighbours_Å": {"Zr–Zr": 2.99, "Zr–Ga": 3.06}, "neighbours": {"Zr1": "9 Zr (6 at 3.15 and 3 at 3.16 Å) and 3 Ga at 3.16 Å [anticuboctahedron]", "Zr2": "10 Zr (2 at 2.99, 4 at 3.15 and 4 at 3.25 Å) and 2 Ga at 3.06 Å [anticuboctahedron]", "Ga": "12 Zr (6 at 3.06 and 6 at 3.16 Å) [anticuboctahedron]"}, "lowest_mixture_of_other_formulas": [{"formula": "Zr2Ga", "space_group": "I4/mcm", "share_of_atoms": 0.5, "formation_energy_eV_per_atom": -0.53, "structure_is_from": "the Materials Project"}, {"formula": "Zr", "share_of_atoms": 0.5}], "energy_above_that_mixture_meV_per_atom": 117}, "notes_on_the_results": {"notes": ["Another structure of this formula, one from Alexandria in space group Cmmm, lies 47 meV per atom below the crystal. That structure has a formation energy of −0.194 eV per atom and 21.5 Å³ per atom, and is listed with 6 atoms in its primitive cell. On its own mesh of k-points, that structure's gap is zero in r²SCAN.", "No lower state came from starting with parallel or opposed spins."]}, "run_times": {"relaxation_and_ground_state": ["The learned potential PET-MAD, first guess at the structure, which DFT may not use (6 atoms): 18 s on 4 vCPUs (AMD EPYC).", "r²SCAN single point, 16 runs: from 9 s (6 atoms, 392 k-points, light settings) to 53 s (6 atoms, 7×7×7 k-mesh, spin-polarised, light settings) on 4 vCPUs (Intel Xeon), summing to 6.4 min.", "r²SCAN single point, 2 runs (12 atoms, 168 k-points, spin-polarised, light settings): 31 to 45 s each on 16 vCPUs (Intel Xeon).", "r²SCAN relaxation (6 atoms, 392 k-points, 4 steps): 16 s on 4 vCPUs (Intel Xeon).", "r²SCAN single point with band energies (6 atoms, 392 k-points, bands at 147 k-points): 17 s on 4 vCPUs (Intel Xeon).", "Together these used 49 vCPU-minutes."]}}